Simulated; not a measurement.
{"series": "Core levels after a step on bare Al(111): M(C₅H₅)₂ dissociates at its bond to Cp", "what_changes": "the central atom M", "about": "These values are gathered from the members' own records, and the series may have further members that aren't given here. A pair of members is compared in the methods that have both. The methods disagree on it if two put it in opposite orders, each by more than any stated margin, and it's otherwise too close to tell if one is within that margin. Signs are counted likewise. A percentage is null where the mean size is within the margin. Agreement between methods doesn't show that they're right.", "quantities": [{"quantity": "C 1s binding energy from the Fermi level, in eV", "methods_and_checks": ["Plane-wave PAW DFT in VASP 6.6.1, as the difference of total energies with and without a core hole, corrected on a surface for the hole's periodic images. Each functional takes the same structure, which r²SCAN+rVV10 in our DFT code relaxed, mostly from a learned potential's proposal. Each element's binding energies are tied to one measured line, so the functionals' agreement on their size shows little, and it's their changes between members that test them. The runs have a frozen core, and on our test molecules r²SCAN's 2p shifts of Al, Si, P and S were on average 6 to 7% larger than all-electron PySCF's, by up to 0.6 eV, and some metals' were off by as large a share or more. A small shift whose initial- and final-state parts nearly cancel can be off by a larger one. A member with unlike atoms of an element gives the sort that its note names. Unless the quantity names an element, that atom can be of another element from one member to the next, as the one that binds comes first. Outside metals each face has its own zero, its vacuum level, so a change of binding energy between faces includes that of their potentials, and spectra wouldn't show it as it stands. Members can differ in their site and coverage, and their own records have the known errors."], "members": [{"member": "Co", "note": "1s of C in C5H5, bonded to H and 2 C, and to Al of the surface; its sort is unchecked against measurements", "r²SCAN": 284.25, "RPBE": 284.22, "PBEsol": 284.33}, {"member": "Ru", "note": "1s of C in C5H5, bonded to H and 2 C, and to Al of the surface; its sort is unchecked against measurements", "r²SCAN": 284.26, "RPBE": 284.23, "PBEsol": 284.34}], "agreement": {"margin": 0.1, "all methods": {"on_each_member's_sign": {"agree": 2, "disagree": 0}, "on_each_pair's_order": {"agree": 0, "disagree": 0, "too_close_to_tell": 1}}, "RPBE against r²SCAN": {"on_each_member's_sign": {"agree": 2, "disagree": 0}, "on_each_pair's_order": {"agree": 0, "disagree": 0, "too_close_to_tell": 1}, "mean_difference": -0.03, "mean_absolute_difference_as_percent_of_the_mean_size": 0.0, "mean_absolute_difference_in_changes_between_members_as_percent_of_their_mean_size": null}, "PBEsol against r²SCAN": {"on_each_member's_sign": {"agree": 2, "disagree": 0}, "on_each_pair's_order": {"agree": 0, "disagree": 0, "too_close_to_tell": 1}, "mean_difference": 0.08, "mean_absolute_difference_as_percent_of_the_mean_size": 0.0, "mean_absolute_difference_in_changes_between_members_as_percent_of_their_mean_size": null}}}, {"quantity": "shift from the substrate's own line, of a surface atom that the species has changed, in eV", "methods_and_checks": ["Plane-wave PAW DFT in VASP 6.6.1, as the difference of total energies with and without a core hole, corrected on a surface for the hole's periodic images. Each functional takes the same structure, which r²SCAN+rVV10 in our DFT code relaxed, mostly from a learned potential's proposal. Each element's binding energies are tied to one measured line, so the functionals' agreement on their size shows little, and it's their changes between members that test them. The runs have a frozen core, and on our test molecules r²SCAN's 2p shifts of Al, Si, P and S were on average 6 to 7% larger than all-electron PySCF's, by up to 0.6 eV, and some metals' were off by as large a share or more. A small shift whose initial- and final-state parts nearly cancel can be off by a larger one. A member with unlike atoms of an element gives the sort that its note names. Unless the quantity names an element, that atom can be of another element from one member to the next, as the one that binds comes first. Outside metals each face has its own zero, its vacuum level, so a change of binding energy between faces includes that of their potentials, and spectra wouldn't show it as it stands. Members can differ in their site and coverage, and their own records have the known errors."], "members": [{"member": "Co", "note": "2p3/2 of surface Al bonded to 8 Al, and to Co of the species; the mean of 2 at -0.38 and 1 at 0.18 in r²SCAN; its sort is unchecked against measurements", "r²SCAN": -0.19, "RPBE": -0.13, "PBEsol": -0.11}, {"member": "Ru", "note": "2p3/2 of surface Al bonded to 7 Al, and to C of the species; its sort is unchecked against measurements", "r²SCAN": 0.33, "RPBE": 0.37, "PBEsol": 0.38}], "agreement": {"margin": 0.1, "all methods": {"on_each_member's_sign": {"agree": 2, "disagree": 0}, "on_each_pair's_order": {"agree": 1, "disagree": 0}}, "RPBE against r²SCAN": {"on_each_member's_sign": {"agree": 2, "disagree": 0}, "on_each_pair's_order": {"agree": 1, "disagree": 0}, "mean_difference": 0.05, "mean_absolute_difference_as_percent_of_the_mean_size": 19.2, "mean_absolute_difference_in_changes_between_members_as_percent_of_their_mean_size": 3.8}, "PBEsol against r²SCAN": {"on_each_member's_sign": {"agree": 2, "disagree": 0}, "on_each_pair's_order": {"agree": 1, "disagree": 0}, "mean_difference": 0.065, "mean_absolute_difference_as_percent_of_the_mean_size": 25.0, "mean_absolute_difference_in_changes_between_members_as_percent_of_their_mean_size": 5.8}}}]}